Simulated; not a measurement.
{"formula": "Pd6Ga2B", "space_group": "Fm-3m", "property": "relaxed structure and formation energy", "method": {"name": "r²SCAN", "program": "dft", "known_error": "On alloys and other crystals with few anions or none in our tests, it missed measured formation enthalpies by 0.05 eV per atom and volumes by 1.5% on average. Its competing phases and elements may have used any of our builds. Put on one zero, their energies agreed within 0.13 meV per atom in nine of ten, but about one magnetic run in fifty ended in another state."}, "notes": ["A learned potential took the relaxation's first steps, and DFT finished it. No distortion of lower symmetry was looked for, except any that an order of spins or orbitals brings, so the crystal may be unstable against one.", "The hull is built from a list of measured and predicted phases of these elements, in the same method. Most of those were relaxed by a learned potential and then loosely by DFT, which in a few left the potential's cell as it was.", "In our tests the cohesive energies of 22 transition metals missed by 0.4 eV per atom on average, and a compound carries its elements' errors in proportion.", "The states at the Fermi level are averaged over about 0.1 eV.", "Our list of phases has no other structure of this formula, so none was compared."], "structure": {"cell": {"a": 7.99}, "sites": [["Pd", "24e", 0.2553, 0, 0], ["Ga", "8c", 0.25, 0.25, 0.25], ["B", "4a", 0, 0, 0]], "relaxed_in": "r²SCAN", "before_relaxation": {"source": "a calculated one from the Alexandria database", "space_group": "Fm-3m", "cell": {"a": 8.072}, "sites": [["Pd", "24e", 0.2553, 0, 0], ["Ga", "8c", 0.25, 0.25, 0.25], ["B", "4a", 0, 0, 0]]}}, "values": {"formation_energy_eV_per_atom": -0.447, "energy_above_hull_meV_per_atom": 75, "cohesive_energy_eV_per_atom": 4.5, "band_gap_eV": 0.0, "states_at_fermi_level_per_eV_per_atom": 0.4, "unenhanced_sommerfeld_coefficient_mJ_per_K2_per_mol_of_atoms": 0.93, "density_g_per_cm3": 10.27, "volume_Å3_per_atom": 14.17, "magnetic_order": "none", "dimensions_of_bonding": 3, "is_polar": false, "nearest_neighbours_Å": {"Pd–B": 2.04, "Pd–Ga": 2.83}, "neighbours": {"Pd": "1 B at 2.04 Å, 8 Pd (4 at 2.77 and 4 at 2.88 Å) and 4 Ga at 2.83 Å", "Ga": "12 Pd at 2.83 Å [cuboctahedron]", "B": "6 Pd at 2.04 Å [BPd₆ octahedron]"}, "shortest_distances_of_other_pairs_Å": {"Ga–Ga": 4.0}, "lowest_mixture_of_other_formulas": [{"formula": "Pd2Ga", "space_group": "Pnma", "share_of_atoms": 0.667, "formation_energy_eV_per_atom": -0.645, "structure_is_from": "the Materials Project"}, {"formula": "Pd2B", "space_group": "Pnnm", "share_of_atoms": 0.333, "formation_energy_eV_per_atom": -0.277, "structure_is_from": "the Materials Project"}], "energy_above_that_mixture_meV_per_atom": 75}, "notes_on_the_results": {"notes": ["The formation energy is relative to fcc Pd (ferromagnetic in r²SCAN, unlike the real metal; the moments lower that metal by about 10 meV per Pd atom), α-Ga and α-rhombohedral B.", "No lower state came from starting with parallel spins."]}, "run_times": {"relaxation_and_ground_state": ["The learned potential PET-MAD, first guess at the structure, which DFT may not use (9 atoms): 12 s on 4 vCPUs (AMD EPYC).", "r²SCAN single point, 5 runs (9 atoms): from 7 s (4×4×4 k-mesh, spin-polarised) to 12 s (9×9×9 k-mesh) on 4 vCPUs (AMD EPYC), summing to 47 s.", "r²SCAN relaxation (9 atoms, 7×7×7 k-mesh, 6 steps): 12 s on 4 vCPUs (AMD EPYC).", "r²SCAN single point with band energies (9 atoms, 7×7×7 k-mesh, bands at 72 k-points): 15 s on 4 vCPUs (AMD EPYC).", "Together these used 5.7 vCPU-minutes."]}}